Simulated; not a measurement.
{"formula": "AgMn(PO4)2", "space_group": "C2/m", "property": "quasiparticle band gap", "method": {"name": "G₀W₀ from r²SCAN, without phonons or spin–orbit coupling", "program": "VASP 6.6.1", "known_error": "In our tests on 16 magnetic insulators of 3d metals, G₀W₀ from r²SCAN missed the measured gap, mostly an optical one, by 0.35 eV on average and by 1.1 at worst, and was usually too narrow."}, "notes": ["The d orbitals of Mn are filled as in the ground state, but neither r²SCAN nor G₀W₀ has a U.", "Whether the gap is direct is judged in the zone of the magnetic cell, which is twice as large as the crystal's primitive cell and folds its bands.", "Spin–orbit coupling on Ag could move the gap by tenths of an eV or more, either way.", "VASP gives the quasiparticle levels, in the ground state's magnetic order, and our own scripts extrapolate them in k-points and basis and interpolate them between k-points.", "The remaining notes are on the crystal's structure and ground state.", "r²SCAN+U can choose the wrong magnetic order, or give one to a crystal that really has none."], "structure": {"cell": {"a": 7.857, "b": 5.169, "c": 6.829, "beta": 93.26}, "sites": [["Ag", "2a", 0, 0, 0], ["Mn", "2c", 0, 0, 0.5], ["P", "4i", 0.3451, 0, 0.2826], ["O", "4i", 0.2299, 0, 0.4546], ["O", "4i", 0.2585, 0, 0.0793], ["O", "8j", 0.0374, 0.2556, 0.7007]], "relaxed_in": "r²SCAN+U (U = 1.7 eV on Mn)", "starting_structure": "a calculated one, made by putting other elements into a structure from the Materials Project or the Crystallography Open Database and relaxing it with the learned potential PET-OMat"}, "values": {"band_gap_eV": 1.69, "gap_type": "indirect, but nearly direct", "least_direct_gap_eV": 1.79, "numerical_error_eV": 0.21, "band_gap_with_spin_orbit_eV": null, "band_gap_in_r²SCAN_eV": 0.43, "quasiparticle_weight_at_valence_top": 0.69, "quasiparticle_weight_at_conduction_bottom": 0.68}, "ground_state": {"method": "r²SCAN+U", "program": "our DFT code", "energy_above_hull_meV_per_atom": 16, "band_gap_eV": 0.44, "magnetic_order": "antiferromagnetic"}, "notes_on_the_results": {"notes": ["By their charge within the atoms' spheres, the states at the top are 55% O p and 30% Ag d, and those at the bottom 51% Ag d and 21% O p. In these runs r²SCAN's own gap is 0.43 eV. The electrons' permittivity ε∞, in the RPA on r²SCAN's orbitals, is 5.3 on the finest mesh, and 5.8 on the one before. The quasiparticles' weights Z are 0.69 at the top and 0.68 at the bottom.", "Convergence: meshes of 8 and 12 k-points, with the screening and the empty bands cut off at 100 eV, put the two edge states 1.57 eV apart. Extrapolating the mesh changes that by −0.04 eV, and extrapolating the basis by +0.16 eV. These steps are numerical, and only their sum is G₀W₀'s gap. The basis's effect was found on a coarse mesh, in the chemical cell with parallel spins, with cutoffs of up to 390 eV, and carried to these states by a fit on their orbitals. The gap's numerical error is about ±0.21 eV, mostly from the basis.", "With spin–orbit coupling and the spins along c, the gap is 1.70 eV. The shifts are those of like states in self-consistent r²SCAN+U, at the edges' k-points and others near them in energy. That run has a U of 4 eV, starts from the collinear filling of the d orbitals, and tries no other. These values with the coupling are unsure, since on Ag the coupling may be strong enough to reorder a shell or to bring another level to the gap, which such shifts would miss."]}, "run_times": {"this_property": ["Our DFT code, r²SCAN+U single point with band energies (24 atoms, 144 k-points, bands at 4 k-points, spin-polarised): 19 s on 16 vCPUs (Intel Xeon)."]}}